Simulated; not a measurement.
{"step": "Co(iPr-amd)* → Co(CH3CH(CH3)NC(CH2)NCH(CH3)CH3)* + H*", "abbreviations": {"iPr-amd": "N,N'-diisopropylacetamidinate, C8H17N2"}, "face": "CoSi₂(111)", "about": "Part of a network of reactions for the thermal atomic layer deposition of CoSi2 on itself. The slab was cut from the crystal at rev-vdW-DF2's lattice (a = 5.349 Å), and is 10.7 Å thick, with its lowest 50% of atoms held and Si outermost. In rev-vdW-DF2 it had the lowest surface energy of 18 endings of 9 low-index faces that aren't polar, each in its smallest cell, at chemical potentials midway between those of the film's equilibria with its two neighbouring solids. In rev-vdW-DF2's tests of this slab with Cl, CO and an adatom, a finer k-mesh than the energies' moved an energy of adsorption by up to 0.02 eV (1.6%), a wider cell (where the site was the same) by 0.01 eV (1.2%), and more held layers by 0.09 eV (7.5%), where the percentages are of those energies' mean size.", "method": "Plane-wave PAW DFT in our DFT code. rev-vdW-DF2 made the structures and vibrations, from starts that learned potentials proposed, and r²SCAN+rVV10, optB88-vdW and RPBE are single points on those structures. optB88-vdW is close kin to rev-vdW-DF2, so their agreement shows little, and RPBE has no dispersion, so it binds large fragments too weakly. A star marks what is adsorbed. Each fragment is alone in its cell on a clean face, where a film that grows is crowded and rough. Energies are electronic, with no zero-point energy unless they say so. The slab is Co48Si96, with its lowest 72 atoms held, in a cell of 1.49 nm² by 30 Å, with a dipole correction. Its k-mesh is 2×2 shifted for structures and 3×3 shifted for energies, which are extrapolated from a Gaussian smearing of 0.2 eV. Each energy had a search for lower electronic states. rev-vdW-DF2's also tested for a magnet, and the other methods have spin only where it found one. Wavenumbers are with the slab held still, so by the reduced mass the stretch of a bond to one of its atoms is too low, by up to about half where that atom is much the lighter. Reactants and products are each at their lowest found, and apart, from runs that aren't among those timed here. Atoms count as bonded within 1.22 times the sum of their covalent radii plus 0.1 Å, and hollows of different stacking aren't told apart.", "search": "The learned potential PET-MAD began 18 scans and 40 guesses with the bonds half made, and refined the lowest, which it also tried at 24 other places. Another learned potential climbed from 32 copies of the lowest tops. DFT tried 3 of the lowest paths, and a lower one may exist. Moves between sites and conformers are taken to be faster than the step. One calculator jumped between all these structures, which is the likely cause of any warning on its trajectory's energy.", "known_errors": ["Against 15 barriers of small molecules on Ru, Rh, Ir and NiAl, derived from measurements (three are those of functionals that match molecular beams, one of them RPBE), the mean absolute error was 0.41 eV (46% of the mean size) in rev-vdW-DF2, 0.50 (55%) in r²SCAN+rVV10, 0.35 (39%) in optB88-vdW and 0.16 (18%) in RPBE. On average rev-vdW-DF2 put the 7 from the gas 0.56 eV (77%) too low, the 5 splittings on the surface 0.29 eV (31%) too low and the 3 recombinations 0.28 eV (22%) too high. In rev-vdW-DF2, 29 differences between them of over 0.2 eV (0.87 on average) were 58% off, and 86% had the right sign. So rev-vdW-DF2 missed our pass mark (0.2 eV and 25%, with differences under 50% off and 85% right in sign). RPBE met it. Trends between faces are barely tested. No measured case had a halogen, a precursor or a large ligand, or was on Mo or a silicide.", "In all 26 whole reactions that were checked against tabulated enthalpies (of metal halides, carbonyls and RuO₄), all four methods put the way from the gaseous precursor to the film too far uphill, by a mean 1.6 to 1.9 eV a molecule (47% to 57% of the mean size). Their spread doesn't show this error, and how it's shared among the steps is unknown.", "A random 162 steps were searched again on PET-MAD alone, about three times as hard and from another seed. In rev-vdW-DF2 its top was over 0.1 eV lower (about 14% of a typical barrier) in 24, and that much higher in 11. Only 10 of the lower ones were converged saddles that lead to the products, and those were at most 0.5 eV lower.", "As a test of the program alone, VASP made r²SCAN+rVV10 single points on the same structures for 1099 steps of smaller fragments without spin. Its barriers differed from our DFT code's by a mean 0.004 eV (0.6% of their mean size), and by at most 0.03."], "outcome": "The top is a saddle that was converged on DFT's forces, with a negative curvature along its mode. DFT relaxations from its two sides gave the structures before and after it. Those could stop at 0.05 eV/Å, so either may be a shelf and no true minimum.", "top_above_the_reactants_eV": {"rev-vdW-DF2": 1.62, "r²SCAN+rVV10": 1.52, "optB88-vdW": 1.75, "RPBE": 1.98, "range": "0.46 eV, 27% of their mean size (0.23 eV without RPBE)"}, "reaction_energy_eV": {"rev-vdW-DF2": 0.69, "r²SCAN+rVV10": 0.34, "optB88-vdW": 0.9, "RPBE": 1.31, "range": "0.97 eV, 120% of their mean size (0.56 eV without RPBE)", "signs": "agree"}, "rates": {"about": "By transition-state theory, at kT/h over the highest in free energy of the top and the two sides, with no tunnelling, diffusion or count of equivalent paths. Where two fragments meet, a constant is per site, and is to be multiplied by both coverages. The adsorbate's atoms vibrate harmonically on a rigid slab, with imaginary modes and those under 50 cm⁻¹ raised to that, which understates the entropy of what is loosely bound.", "°C": [200, 300, 400], "forward": {"rev-vdW-DF2_zero_point_change_to_the_top_eV": -0.24, "rev-vdW-DF2_prefactor_over_the_top_at_300_°C_per_s": "3.6e+12", "log10_rate_constant_per_s": {"rev-vdW-DF2": [-2.2, 0.4, 2.3], "r²SCAN+rVV10": [-1.1, 1.3, 3.1], "optB88-vdW": [-3.6, -0.7, 1.3], "RPBE": [-6.0, -2.7, -0.4], "range": [4.9, 4.0, 3.5], "range_without_RPBE": [2.5, 2.0, 1.8]}}, "backward": {"rev-vdW-DF2_zero_point_change_to_the_top_eV": -0.04, "rev-vdW-DF2_prefactor_over_the_top_at_300_°C_per_s": "2.9e+13", "log10_rate_constant_per_s": {"rev-vdW-DF2": [4.0, 5.7, 6.9], "r²SCAN+rVV10": [1.2, 3.4, 5.0], "optB88-vdW": [4.7, 6.3, 7.4], "RPBE": [6.7, 8.0, 8.8], "range": [5.5, 4.6, 3.8], "range_without_RPBE": [3.5, 2.9, 2.4]}}}, "in_rev-vdW-DF2": {"apart": {"Co(iPr-amd)*": "Co to 3 Co and 4 Si; N to 1 Si", "Co(CH3CH(CH3)NC(CH2)NCH(CH3)CH3)*": "Co to 3 Co and 4 Si; C to 1 Si; C to 1 Co; N to 1 Si (×2)", "H*": "H to 1 Co and 1 Si"}, "along_the_path": {"before": {"eV_against_the_top_on_the_structures_mesh": -0.89, "parting_C2–H4_Å": 1.1, "bonded": "Co to 3 Co and 4 Si; N to 1 Si"}, "top": {"eV_against_the_top_on_the_structures_mesh": 0.0, "parting_C2–H4_Å": 1.65, "bonded": "Co to 3 Co and 4 Si; H to 1 Si; N to 1 Si"}, "after": {"eV_against_the_top_on_the_structures_mesh": -0.27, "parting_C2–H4_Å": 2.61, "bonded": "Co to 3 Co and 4 Si; H to 1 Co and 1 Si; N to 1 Si"}}, "at_the_top": {"bonds_to_the_slab_Å": {"Co1–Si(s)": [2.28, 2.38, 2.39, 2.43], "Co1–Co(s)": [2.59, 2.62, 2.72], "H4–Si(s)": [1.87], "N7–Si(s)": [1.83]}, "own_bonds_Å": {"Co1–C6": 2.35, "C2–C6": 1.39, "Co1–N7": 2.04, "C6–N7": 1.45, "N7–C8": 1.5, "C8–C10": 1.53, "C8–C14": 1.52, "Co1–N18": 1.98, "C6–N18": 1.34, "N18–C19": 1.47, "C19–C21": 1.53, "C19–C25": 1.52}, "bader_charge_e": -0.78, "bader_charges_e": {"Co1": 0.19, "C2": -0.1, "C6": 0.77, "N7": -1.32, "C8": 0.31, "C10": 0.02, "C14": 0.02, "N18": -1.05, "C19": 0.34, "C21": 0.03, "C25": 0.02}, "work_function_eV": {"clean": 5.15, "with_it": 4.34}, "d_band_centre_of_the_bonded_atoms_when_clean_eV": -1.25, "largest_move_of_a_slab_atom_Å": 0.15, "wavenumbers_cm-1": "1020i 56 67 75 80 86 102 139 158 170 189 198 206 227 231 242 252 261 273 288 314 397 402 420 473 514 574 597 615 669 823 833 870 878 890 902 905 919 924 939 950 956 1028 1098 1111 1113 1118 1153 1157 1245 1276 1286 1305 1345 1346 1348 1365 1368 1394 1420 1425 1426 1427 1439 1442 1451 1455 1507 2831 2902 2936 2937 2946 2949 3006 3009 3012 3013 3015 3019 3020 3031 3055 3144", "structure_Å": "Co1 0.00 0.00 0.85; C2 -2.90 -0.51 2.71; H3 -3.41 -1.48 2.73; H4 -3.02 -0.20 1.10; H5 -3.43 0.34 3.13; C6 -1.52 -0.48 2.58; N7 -0.85 -1.55 1.86; C8 -0.12 -2.57 2.68; H9 0.30 -3.27 1.94; C10 -1.13 -3.34 3.54; H11 -1.94 -3.74 2.92; H12 -0.62 -4.18 4.03; H13 -1.56 -2.70 4.32; C14 1.02 -1.99 3.50; H15 0.65 -1.28 4.25; H16 1.54 -2.81 4.02; H17 1.74 -1.47 2.85; N18 -0.67 0.56 2.62; C19 -1.04 1.79 3.33; H20 -1.99 2.19 2.92; C21 -1.24 1.48 4.82; H22 -2.00 0.72 4.99; H23 -1.54 2.40 5.35; H24 -0.29 1.13 5.26; C25 0.04 2.84 3.15; H26 -0.21 3.75 3.71; H27 0.17 3.12 2.10; H28 1.01 2.46 3.52; Si(s) -0.12 0.01 -1.53; Co(s) 1.00 1.87 -0.69; Co(s) -2.28 -0.02 -0.63; Co(s) 0.97 -1.84 -0.69; Si(s) 2.16 0.02 0.12; Si(s) -1.18 1.90 0.00; Si(s) -1.25 -1.95 0.12; Si(s) -4.50 -0.01 -0.04"}}, "notes": ["Whatever has over nine atoms other than H is in a wider cell than the rest. Each energy is taken against its own cell's clean slab."], "run_times": ["a search for a fragment's poses with the learned potential PET-MAD (172 atoms): 1,620 s on 16 vCPUs (AMD EPYC).", "a search for a step's saddles with the learned potential PET-MAD (172 atoms): 2,199 s on 16 vCPUs (AMD EPYC).", "rev-vdW-DF2 search for a saddle and its ends in our DFT code, with the learned potential PET-MAD choosing the steps (172 atoms): 1,543 s on 16 vCPUs (AMD EPYC).", "rev-vdW-DF2 relaxation of a slab in our DFT code (144 atoms): 66 s on 16 vCPUs (AMD EPYC).", "rev-vdW-DF2 single point on a slab in our DFT code, with a search for lower electronic states, 2 runs (144 atoms): 41 to 635 s each on 16 vCPUs (AMD EPYC).", "r²SCAN+rVV10 single point on a slab in our DFT code, with a search for lower electronic states, 2 runs (144 to 172 atoms): 256 to 562 s each on 16 vCPUs (AMD EPYC, Intel Xeon).", "optB88-vdW single point on a slab in our DFT code, with a search for lower electronic states, 2 runs (144 to 172 atoms): 76 to 242 s each on 16 vCPUs (AMD EPYC, Intel Xeon).", "RPBE single point on a slab in our DFT code, with a search for lower electronic states, 2 runs (144 to 172 atoms): 65 to 349 s each on 16 vCPUs (AMD EPYC, Intel Xeon).", "searches for saddles and their ends with a learned potential, and not DFT (172 atoms): 21 s on one shared H100.", "a run of our DFT code that needed more memory (172 atoms): 694 s on 16 vCPUs (AMD EPYC).", "rev-vdW-DF2 single point on a slab in our DFT code, with a search for lower electronic states (172 atoms): 632 s on 32 vCPUs (AMD EPYC).", "rev-vdW-DF2 force constants of an adsorbate by finite differences in our DFT code, 5 runs (172 atoms): 853 to 1,516 s each on 16 vCPUs (AMD EPYC, Intel Xeon)."]}